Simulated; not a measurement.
{"formula": "LiSrLaS3", "space_group": "Pnma", "property": "spin–orbit splittings at the band edges", "method": {"name": "r²SCAN with spin–orbit coupling", "program": "dft", "known_error": "In our tests on 11 semiconductors with no atom heavier than tellurium, r²SCAN's split-off energies were typically 5% under the measured ones (in Carrier and Wei, arXiv:cond-mat/0403409), while its gaps are usually too narrow, and its spin splittings have had only one test against measurement (Sakano et al., arXiv:1205.3005)."}, "notes": ["The bands, and so the gap, were made self-consistent with spin–orbit coupling, with no atom moved.", "The crystal has an inversion, which with time reversal keeps every level twofold, so no band's spins are split.", "The remaining notes are on the crystal's structure and ground state.", "The gap in r²SCAN is typically 20 to 30% too narrow, by our tests."], "values": {"r²SCAN_gap_without_the_coupling_eV": 2.32, "r²SCAN_gap_with_the_coupling_eV": 2.3, "valence_top_at": "Γ", "conduction_bottom_at": "Γ", "valence_spin_splitting_meV": 0, "valence_spin_splitting_coefficient_α_eV_Å": 0, "conduction_spin_splitting_meV": 0, "conduction_spin_splitting_coefficient_α_eV_Å": 0}, "structure": {"cell": {"a": 11.302, "b": 4.205, "c": 11.574}, "sites": [["Li", "4c", 0.249, 0.25, 0.2106], ["Sr", "4c", 0.3226, 0.25, 0.4927], ["La", "4c", 0.4908, 0.25, 0.8199], ["S", "4c", 0.0508, 0.25, 0.1432], ["S", "4c", 0.2262, 0.25, 0.8029], ["S", "4c", 0.384, 0.25, 0.0564]], "relaxed_in": "r²SCAN", "starting_structure": "a calculated one from the Open Quantum Materials Database"}, "ground_state": {"method": "r²SCAN", "program": "dft", "energy_above_hull_meV_per_atom": 0, "magnetic_order": "none"}, "notes_on_the_results": {"notes": ["Without the coupling, neither edge is a threefold level that lies clear of the other bands, so no split-off energy is given."]}, "run_times": {"this_property": ["r²SCAN+SOC single point with band energies (24 atoms, 20 k-points, with a search for the band edges over many further k-points): 21 s on 16 vCPUs (AMD EPYC)."]}}